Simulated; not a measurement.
{"compound": "Os(C9H12)(acac)2", "formula": "C19H26O4Os", "g_per_mol": 508.6, "ligands_with_charges_guessed_from_their_bond_lengths": {"C9H12": "C1=CC2CC=CC(C1)C2, bound by 4 C in the start", "acac": "CC(=O)C=C(C)[O-], bound by 2 O in the start"}, "crystal": "This packing is hypothetical. The start is the measured structure of Ru(C9H12)(acac)2 (at 200 K, Hiroi et al., 2013, doi:10.1021/ol400963d; COD 1512069), with its Ru replaced by Os. A real crystal of the compound, if there is one, may pack or join in another way, which would probably make it less volatile. As it's used here, it's in P-1 and is made of molecules, with 2 C19H26O4Os in a primitive cell.", "method": "Plane-wave PAW DFT in VASP 6.6.1, at 520 eV, without spin–orbit coupling. rev-vdW-DF2 relaxed the crystal, with its cell and in its starting symmetry unless a mode at Γ proved clearly unstable, and the free molecule. r²SCAN-D4, r²SCAN+rVV10 and, in all but the dearest crystals, PBE0-D4 are single points on those structures. The compound is taken to stay this crystal and to evaporate whole: melting, other crystal forms, the loss of a ligand and decomposition weren't calculated, so a value doesn't show that it can be sublimed. Each molecule is in a cube that keeps it over 9 Å from its images, with a dipole correction. The crystal's k-mesh is 2×2×2 for its energies, in a primitive cell of 7.7×10.1×12.2 Å. PBE0's exact exchange is cut off at 7 Å in both phases. No larger or smaller molecule was tried in the vapour. Every method shares rev-vdW-DF2's harmonic vibrations. The crystal has no thermal expansion or disorder, which overstates the entropy of sublimation and the pressure. The gas is ideal, with one conformer and any mirror image. Above its melting point the real pressure is the liquid's, which is lower. The vibrations come from finite differences, of 0.007 Å in the gas and 0.007 Å in the crystal, in a cell of 200 atoms at one k-point, with Phonopy and no dipole–dipole correction. Imaginary modes count as real, and none as under 8 cm⁻¹. By our own approximation, each group that can turn has a weak further spring, so that its entropy tends to a free rotor's and doesn't grow without limit.", "known_errors": ["In a check against measurements, rev-vdW-DF2 met our marks for enthalpies and temperatures, but missed our mark for changes between like compounds. They're mostly halides, carbonyls, cyclopentadienyls and β-diketonates, with no amide or alkoxide. Some vibrations, single points and gases' shapes were redone after its first scores.", "On 69 measured crystals the enthalpy's mean error was 13% in rev-vdW-DF2, 13% in r²SCAN-D4, 19% in r²SCAN+rVV10 and 11% in PBE0-D4, with biases of +8%, +3%, +17% and +3%. Part of that is the measurements', as two of one compound differ by 13% on average, in the 39 that have several. In rev-vdW-DF2 the change between 92 like pairs was off by 14 kJ/mol (81% of its mean size), with the right sign in 40 of the 53 changes of 10 kJ/mol or more.", "On 29, the kelvins at which a measured pressure is reached were off by 8%, 12%, 8% and 12%, in that order of methods, and the pressures by a mean 1.0, 1.6, 1.0 and 1.7 powers of ten. For the 16 metal-organics, hypothetical packings included, log10 of the calculated pressure over the measured one averaged +1.2, +1.9, +0.1 and +2.4, and 9 M(acac)3's entropies of sublimation were 12 to 20% too high, which r²SCAN+rVV10's high enthalpies offset.", "Hypothetical packings were off by 24% in 25 enthalpies and 15% in 6 temperatures, in rev-vdW-DF2. The worst temperature, ZrBr4's, was off by -44%.", "A second DFT program, our DFT code, repeated 44 early crystals' static energies on the same structures. It differed by a mean 1.5% in r²SCAN+rVV10, but was always lower in rev-vdW-DF2: by 4 to 7% for compounds with carbon, and by up to 18% for halides.", "In small crystals, 680 eV (six tested) or finer grids (five) moved the static energies by 0.6% at most. Another 3 Å on the least vacuum and the mesh's least repeat (eleven) moved them by up to 0.3%, or 2% in SbI3. A larger cell for the vibrations moved six crystals' entropies by up to 1.6%, and their lowest optical modes by up to 7%, but in 39 whose first cell had forces of over 0.04 eV/Å it moved the entropy by up to 6%, and in 17 of those a low mode by 10 to 58%. ", "For a random 30 early molecules of over 35 atoms, a longer search of the gas's shapes, from another seed, gained at most 0.6 kJ/mol (0.3% of the static energy). "], "spin": {"net_unpaired_electrons": "0", "about": "The lowest that was found in r²SCAN, for the molecule in its starting shape. It's held in both phases, with the crystal's molecules parallel.", "others_in_kJ_per_mol_above_it": {"2": 231}}, "sublimation": [{"change": "Os(C9H12)(acac)2, crystal → Os(C9H12)(acac)2, gas", "static_energy_kJ_per_mol": {"rev-vdW-DF2": 138.3, "r²SCAN-D4": 124.2, "r²SCAN+rVV10": 143.1, "PBE0-D4": 121.8, "range": "21.3 kJ/mol, 16% of their mean size"}, "enthalpy_at_298_K_kJ_per_mol": {"rev-vdW-DF2": 133.1, "r²SCAN-D4": 119.1, "r²SCAN+rVV10": 137.9, "PBE0-D4": 116.6, "range": "21.3 kJ/mol, 17% of their mean size"}, "entropy_at_298_K_and_1_bar_J_per_mol_K": 248, "zero_point_change_kJ_per_mol": -3.9}], "vapour_pressure_over_the_crystal": {"°C": [25, 125, 175, 225], "log10_Pa": {"r²SCAN-D4": [-2.9, 4.0, 5.3], "r²SCAN+rVV10": [-6.2, -0.2, 1.8, 3.4], "PBE0-D4": [-2.5, 2.6, 4.3, 5.6]}, "K_at_which_it_is_133_Pa_(1_Torr)": {"rev-vdW-DF2": 442, "r²SCAN-D4": 394, "r²SCAN+rVV10": 458, "PBE0-D4": 386, "range": "72 K, 17% of their mean size"}}, "parts_of_the_first_static_energy_kJ_per_mol": {"parting_the_rigid_molecules_in_rev-vdW-DF2": 143.1, "their_relaxing_in_the_gas_in_rev-vdW-DF2": -4.8, "the_D4_term_of_r²SCAN-D4": 85.2, "the_D4_term_of_PBE0-D4": 136.6}, "in_rev-vdW-DF2": {"mean_bonds_Å": {"relaxed_crystal": {"Os–O": 2.089, "Os–C": 2.173}, "gas": {"Os–O": 2.087, "Os–C": 2.171}}, "crystal": {"density_g_per_cm3": 1.942, "short_contacts_between_molecules_Å": {"C···H": 2.64, "H···H": 2.13, "O···H": 2.52}, "lowest_optical_modes_at_Γ_cm-1": "20 22 34 40 46 48 50 53 60 67 75 91", "space_group": "P-1", "hall_symbol": "-P 1", "cell_Å_and_degrees": [7.73, 10.061, 12.151, 84.565, 76.788, 71.029], "fractional_sites": "Os 0.7647 0.2934 0.2737; O 0.5556 0.2364 0.2257; O 0.9495 0.0946 0.2260; O 0.6665 0.1921 0.4209; O 0.9907 0.2885 0.3430; C 0.7463 0.0097 0.1507; C 0.8950 0.1883 0.5255; C 0.5801 0.1219 0.1760; C 0.9184 0.0000 0.1766; C 0.7355 0.1600 0.5101; C 0.0106 0.2475 0.4448; C 0.4083 0.1175 0.1397; C 0.0846 0.8721 0.1420; C 0.6319 0.0882 0.6037; C 0.1769 0.2713 0.4745; C 0.6670 0.6574 0.1484; C 0.4370 0.5302 0.2166; C 0.9722 0.5004 0.1781; C 0.7825 0.5971 0.2392; C 0.5975 0.5417 0.1190; C 0.5234 0.4786 0.3187; C 0.9312 0.3797 0.1356; C 0.6870 0.5088 0.3280; C 0.7540 0.3992 0.1094; H 0.7412 0.9205 0.1084; H 0.9381 0.1540 0.6058; H 0.3916 0.1864 0.0639; H 0.2818 0.1598 0.2054; H 0.4192 0.0110 0.1181; H 0.1854 0.8576 0.1963; H 0.1554 0.8880 0.0540; H 0.0438 0.7766 0.1450; H 0.7217 0.0299 0.6620; H 0.5780 0.0163 0.5690; H 0.5101 0.1681 0.6518; H 0.2173 0.2076 0.5486; H 0.1395 0.3834 0.4946; H 0.2972 0.2495 0.4025; H 0.5457 0.7504 0.1778; H 0.7564 0.6909 0.0737; H 0.3265 0.6329 0.2327; H 0.3710 0.4555 0.1978; H 0.0387 0.5571 0.1072; H 0.0697 0.4603 0.2357; H 0.8018 0.6821 0.2817; H 0.5496 0.5676 0.0383; H 0.4313 0.4572 0.3967; H 0.0514 0.2942 0.0944; H 0.7150 0.5059 0.4129; H 0.7453 0.3263 0.0508"}, "gas": {"Os(C9H12)(acac)2": {"search": "The learned potential OrbMol-v2 relaxed 16 shaken starts, with any groups turned, and no other isomer tried. DFT relaxed the shape that it has in the crystal's start, and the potential's lowest. They ended within 0.3 kJ/mol.", "ligand_atoms_at_bonding_distance": "Os has 4 C and 4 O", "dipole_D": 2.32, "symmetry_within_0.3_Å": {"symmetry_number": 2, "is_chiral": true}, "lowest_modes_cm-1": "22 39 45 48 58 58 80 80 107 113 157 158", "structure_Å": "Os 0.060 0.026 -0.114; O -1.426 -1.275 -0.797; O 0.358 -1.268 1.494; O -1.616 0.716 0.918; O 1.238 1.192 1.156; C -1.268 -2.927 0.950; C -0.528 2.139 2.495; C -1.807 -2.356 -0.210; C -0.243 -2.373 1.737; C -1.652 1.542 1.898; C 0.806 1.917 2.130; C -2.965 -3.030 -0.902; C 0.217 -3.081 2.985; C -3.034 1.845 2.417; C 1.912 2.568 2.922; C 1.752 0.769 -3.360; C -0.610 0.146 -3.057; C 2.793 0.812 -1.131; C 1.863 1.591 -2.070; C 0.818 -0.415 -3.073; C -0.683 1.072 -1.863; C 2.062 -0.466 -0.783; C 0.486 1.734 -1.391; C 1.121 -1.029 -1.692; H -1.707 -3.865 1.290; H -0.706 2.806 3.338; H -2.699 -3.238 -1.950; H -3.826 -2.345 -0.916; H -3.256 -3.966 -0.408; H 0.095 -2.412 3.851; H 1.291 -3.310 2.903; H -0.337 -4.011 3.164; H -3.015 2.540 3.266; H -3.523 0.908 2.724; H -3.644 2.278 1.609; H 1.526 3.207 3.726; H 2.543 3.169 2.249; H 2.555 1.787 3.356; H 1.339 1.367 -4.191; H 2.757 0.431 -3.666; H -0.826 0.686 -3.998; H -1.359 -0.653 -2.955; H 3.759 0.601 -1.628; H 3.010 1.377 -0.213; H 2.270 2.595 -2.279; H 0.924 -1.194 -3.848; H -1.661 1.512 -1.634; H 2.538 -1.127 -0.049; H 0.355 2.649 -0.800; H 0.898 -2.099 -1.603"}}}, "doubts": ["Some of these results are doubtful; see the notes after them."], "notes_on_the_results": {"doubts": ["One k-point may be too few for the crystal's vibrations (its gap is 1.8 eV, and their cell has forces of up to 0.05 eV/Å), so the entropy and its lowest modes are less sure."]}, "run_times": ["r²SCAN single point on a molecule, to choose its spin, in VASP, 2 runs (50 atoms): 71 to 353 s each on 16 vCPUs (AMD EPYC, Intel Xeon).", "rev-vdW-DF2 relaxation of a crystal and its cell in VASP (100 atoms): 2,241 s on 16 vCPUs (AMD EPYC).", "rev-vdW-DF2 force constants of a crystal by finite differences in VASP, 6 runs (200 atoms): 3,381 to 5,256 s each on 16 vCPUs (AMD EPYC, Intel Xeon).", "phonons and free energies from the force constants, in Phonopy (100 atoms): 5 s on 4 vCPUs (AMD EPYC).", "single points on a crystal, up to r²SCAN+rVV10, in VASP (100 atoms): 498 s on 16 vCPUs (AMD EPYC).", "single points on a crystal, up to PBE0, in VASP (100 atoms): 4,993 s on 16 vCPUs (AMD EPYC).", "rev-vdW-DF2 single point on a molecule in its crystal's shape, in VASP (50 atoms): 157 s on 16 vCPUs (AMD EPYC).", "a search of a molecule's shapes, with the learned potential OrbMol-v2 (50 atoms): 66 s on 8 vCPUs (Intel Xeon).", "rev-vdW-DF2 relaxation of a molecule in VASP, 2 runs (50 atoms): 1,227 to 1,796 s each on 16 vCPUs (AMD EPYC, Intel Xeon).", "rev-vdW-DF2 force constants of a molecule by finite differences in VASP, 5 runs (50 atoms): 2,135 to 2,693 s each on 16 vCPUs (AMD EPYC, Intel Xeon).", "single points on a molecule, up to r²SCAN+rVV10, in VASP (50 atoms): 438 s on 16 vCPUs (Intel Xeon).", "single points on a molecule, up to PBE0, in VASP (50 atoms): 838 s on 16 vCPUs (Intel Xeon)."]}